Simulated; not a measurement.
{"conductor": "TaP (TaAs type)", "space_group": "I4_1md (109)", "shape": "a free-standing (100) film", "atoms_in_the_bare_cut's_repeat": "Ta14P14", "nominal_thickness_nm_at_r²SCAN's_lattice": 1.16, "series": ["The (100) films of TaP (TaAs type)", "Conductors' bare films of about 1.15 nm in thickness"], "about": "The ballistic conductance counts the channels that are open along the current, with the atoms at rest. It's the most that this perfect periodic structure could pass, with ideal contacts, and isn't a resistivity: a real line conducts far less once it's longer than a mean free path, and roughness can scatter its surface's states most.", "method": "Plane-wave PAW DFT in VASP, in r²SCAN, PBEsol and RPBE, at 450 eV, with the datasets P and Ta_pv, about 15 Å of vacuum and no dipole correction. The structure is r²SCAN's, and in PBEsol and RPBE it's scaled evenly to that method's own bulk volume, without being relaxed again. The self-consistent run, which gives the work function, has a Gaussian smearing of 0.06 eV, and k-points that span 60 Å or more. In its fixed potential we took the bands and their slopes at 108 k-points in r²SCAN. Our own script then continued each level linearly across its cell of that mesh, found the chemical potential at 300 K, and averaged the number of open channels over the electrons' energies. The bulk's values are calculated likewise, along the same direction, with our tests' finer mesh and shorter step, which may still leave them a few per cent too high. The nominal thickness is that of a layer that holds the conductor's atoms at the bulk's mean volume for an atom. The excess energy is at 0 K, over as much of the bulk crystal as its atoms make. 1 fΩ m² is 10⁻¹⁵ Ω m², and one quantum is 77.5 µS.", "structure_found_by": "It's a flat cut through the crystal. It keeps r²SCAN's bulk lattice along its plane, in the shortest repeat. PBEsol relaxed all its atoms, both as cut and from a shaken start with no symmetry. The shaken one ended no lower, to within 9 meV, so r²SCAN then relaxed the other. Longer repeats and other packings weren't searched, so it needn't be the lowest form, and a real film might reconstruct or break up. r²SCAN's relaxation has 0.1 eV of smearing, and k-points that span 40 Å or more. With those it also tried a start with parallel moments and one with mixed signs. The cell is 0.049 eV lower with moments, so it was relaxed again with them, and the other methods start from those. Each method's final run also started from larger moments, whose state is taken, with no further relaxation, if it's over 3 meV lower. Another magnetic order may be lower still.", "tests": "Our sums gave free electrons' exact conductance within 1% in one, two and three dimensions, but they can miscount at a node or a small gap, usually upwards, unless the mesh there is very fine. Several metals' bulk conductances are within about 1% of those that a second code, our DFT code, gave by another method, and CoSi's and CuAl2's within 3%. A finer mesh moved most tested bulks' by at most about 1%. In seven films, of Cu, Ru, Mo, NiAl, MoP, CoSi and NbAs, a cutoff of 600 eV, 5 Å more vacuum, denser k-points or a finer mesh for the bands moved r²SCAN's conductance by at most 1.1%, its excess energy by 0.4% and its work function by 0.03 eV (0.7%). ", "lab_check": "The conductance hasn't been checked against measurements. The work functions missed our check, on 24 clean faces of ten elements, in films of 1.5 nm or more, against Derry, Kern and Worth's recommended values (as arXiv:1902.07811 quotes them). On average r²SCAN's were 0.28 eV (5.9%) off, PBEsol's 0.20 eV (4.2%) and RPBE's 0.41 eV (8.7%), mostly too low, where our mark was 5%. Their changes between faces were 38 to 43% off, against a mark of 35%, though about 89% had the right sign.", "doubts": ["Some of these results are doubtful; see the notes after them."], "results": {"r²SCAN": {"ballistic_conductance_along": {"[010]": {"in_quanta_of_2e2_over_h_per_nm_of_width": 3.36, "per_area_of_the_cross_section_per_fOhm_m2": 0.224, "the_bulk's_per_fOhm_m2": 0.0484, "over_the_bulk's": 4.63, "quanta_with_the_chemical_potential_shifted_by_eV": {"-0.2": 4.74, "-0.1": 4.71, "+0.1": 3.17, "+0.2": 3.37}, "percent_in_the_up_spin": 50, "conductivity_over_the_bulk's_if_all_states_had_one_lifetime": 2.98}, "[001]": {"in_quanta_of_2e2_over_h_per_nm_of_width": 1.78, "per_area_of_the_cross_section_per_fOhm_m2": 0.119, "the_bulk's_per_fOhm_m2": 0.0235, "over_the_bulk's": 5.04, "quanta_with_the_chemical_potential_shifted_by_eV": {"-0.2": 2.72, "-0.1": 2.49, "+0.1": 1.55, "+0.2": 1.9}, "percent_in_the_up_spin": 59, "conductivity_over_the_bulk's_if_all_states_had_one_lifetime": 3.37}}, "density_of_states_at_the_chemical_potential_per_eV_and_atom_of_the_conductor": 0.251, "the_bulk's_density_of_states": 0.0328, "work_function_eV": 4.78, "excess_energy_eV_per_atom": 0.493, "excess_energy_per_nominal_surface_J_m2": 2.92, "moments_in_the_atoms'_spheres_muB": {"least": -0.06, "most": 0.26, "sum": 0.47}}, "PBEsol": {"lengths_scaled_by": 0.994, "ballistic_conductance_along": {"[010]": {"in_quanta_of_2e2_over_h_per_nm_of_width": 4.07, "per_area_of_the_cross_section_per_fOhm_m2": 0.273, "the_bulk's_per_fOhm_m2": 0.0482, "over_the_bulk's": 5.66, "quanta_with_the_chemical_potential_shifted_by_eV": {"-0.2": 4.59, "-0.1": 4.21, "+0.1": 3.68, "+0.2": 3.23}, "percent_in_the_up_spin": 51, "conductivity_over_the_bulk's_if_all_states_had_one_lifetime": 3.09}, "[001]": {"in_quanta_of_2e2_over_h_per_nm_of_width": 2.0, "per_area_of_the_cross_section_per_fOhm_m2": 0.134, "the_bulk's_per_fOhm_m2": 0.0241, "over_the_bulk's": 5.56, "quanta_with_the_chemical_potential_shifted_by_eV": {"-0.2": 2.95, "-0.1": 2.21, "+0.1": 1.7, "+0.2": 2.23}, "percent_in_the_up_spin": 56, "conductivity_over_the_bulk's_if_all_states_had_one_lifetime": 3.12}}, "density_of_states_at_the_chemical_potential_per_eV_and_atom_of_the_conductor": 0.403, "the_bulk's_density_of_states": 0.0335, "work_function_eV": 4.77, "excess_energy_eV_per_atom": 0.516, "excess_energy_per_nominal_surface_J_m2": 3.09, "moments_in_the_atoms'_spheres_muB": {"least": -0.01, "most": 0.13, "sum": 0.32}}, "RPBE": {"lengths_scaled_by": 1.0073, "ballistic_conductance_along": {"[010]": {"in_quanta_of_2e2_over_h_per_nm_of_width": 3.24, "per_area_of_the_cross_section_per_fOhm_m2": 0.214, "the_bulk's_per_fOhm_m2": 0.0478, "over_the_bulk's": 4.49, "quanta_with_the_chemical_potential_shifted_by_eV": {"-0.2": 4.4, "-0.1": 4.41, "+0.1": 3.31, "+0.2": 3.38}, "percent_in_the_up_spin": 51, "conductivity_over_the_bulk's_if_all_states_had_one_lifetime": 2.75}, "[001]": {"in_quanta_of_2e2_over_h_per_nm_of_width": 1.75, "per_area_of_the_cross_section_per_fOhm_m2": 0.116, "the_bulk's_per_fOhm_m2": 0.0239, "over_the_bulk's": 4.85, "quanta_with_the_chemical_potential_shifted_by_eV": {"-0.2": 2.89, "-0.1": 2.5, "+0.1": 1.8, "+0.2": 2.19}, "percent_in_the_up_spin": 58, "conductivity_over_the_bulk's_if_all_states_had_one_lifetime": 3.12}}, "density_of_states_at_the_chemical_potential_per_eV_and_atom_of_the_conductor": 0.283, "the_bulk's_density_of_states": 0.036, "work_function_eV": 4.6, "excess_energy_eV_per_atom": 0.438, "excess_energy_per_nominal_surface_J_m2": 2.55, "moments_in_the_atoms'_spheres_muB": {"least": -0.03, "most": 0.2, "sum": 0.42}}, "PBEsol+SOC": {"no_result": "It's magnetic in PBEsol, and we added spin–orbit coupling only where there are no moments."}}, "agreement_on_the_conductance_per_area": {"[010]": {"range_across_methods_as_percent_of_their_mean": 25, "it_is": "above the bulk's in every method"}, "[001]": {"range_across_methods_as_percent_of_their_mean": 15, "it_is": "above the bulk's in every method"}}, "inside_the_film": {"about": "In r²SCAN. The shares of the conductance along [010] weigh each state by its projections on the atoms' spheres, which favour d orbitals.", "layers": 7, "spacings_of_the_top_layers_in_the_bulk_and_here_A": [[1.662, 1.585], [1.662, 1.692], [1.662, 1.667]], "percent_of_the_conductance_by_layer_from_the_top": [["Ta2P2", 20.9], ["Ta2P2", 12.1], ["Ta2P2", 13.2], ["Ta2P2", 7.7], ["Ta2P2", 13.2], ["Ta2P2", 12.1], ["Ta2P2", 20.8]]}, "structure_in_r²SCAN": {"repeat_A": [[3.3248, 0.0, 0.0], [0.0, 11.3964, 0.0]], "currents'_directions": {"[010]": [1.0, 0.0, 0.0], "[001]": [0.0, -1.0, 0.0]}, "atoms_A": [["P", 1.662, 7.565, 7.519], ["P", 0.0, 4.566, 7.46], ["Ta", 1.662, 2.729, 7.64], ["Ta", 0.0, 0.273, 7.607], ["P", 0.0, 1.931, 9.294], ["P", 1.662, 10.496, 9.096], ["Ta", 0.0, 8.515, 9.126], ["Ta", 1.662, 5.672, 9.049], ["P", 1.662, 7.574, 10.803], ["P", 0.0, 4.782, 10.812], ["Ta", 1.662, 2.882, 10.879], ["Ta", 0.0, -0.02, 10.838], ["P", 0.0, 1.882, 12.5], ["P", 1.662, 10.417, 12.5], ["Ta", 0.0, 8.518, 12.5], ["Ta", 1.662, 5.702, 12.5], ["P", 1.662, 7.574, 14.197], ["P", 0.0, 4.782, 14.188], ["Ta", 1.662, 2.882, 14.121], ["Ta", 0.0, -0.02, 14.162], ["P", 0.0, 1.931, 15.706], ["P", 1.662, 10.496, 15.904], ["Ta", 0.0, 8.515, 15.874], ["Ta", 1.662, 5.672, 15.951], ["P", 1.662, 7.565, 17.481], ["P", 0.0, 4.566, 17.54], ["Ta", 1.662, 2.729, 17.36], ["Ta", 0.0, 0.273, 17.393]], "their_moments_muB": [0.0, 0.0, -0.06, 0.27, -0.01, -0.01, 0.01, 0.01, 0.0, 0.0, 0.02, 0.01, 0.0, 0.0, 0.0, 0.0, 0.0, 0.0, 0.02, 0.01, -0.01, -0.01, 0.01, 0.01, 0.0, 0.0, -0.06, 0.27]}, "notes_on_the_results": {"doubts": ["It has moments in r²SCAN, unlike the bulk in these runs. r²SCAN tends to overestimate a metal's moments, so they may be too large or spurious."]}, "run_times": ["r²SCAN relaxation of a bulk crystal, in VASP, 2 runs (4 atoms): 54 to 181 s each on 16 vCPUs (AMD EPYC, Intel Xeon).", "r²SCAN bands of a bulk crystal, in VASP (4 atoms): 4,726 s on 32 vCPUs (Intel Xeon).", "PBEsol relaxation of a bulk crystal, in VASP, 2 runs (4 atoms): 17 to 97 s each on 16 vCPUs (AMD EPYC).", "PBEsol bands of a bulk crystal, in VASP (4 atoms): 1,688 s on 32 vCPUs (Intel Xeon).", "RPBE relaxation of a bulk crystal, in VASP, 2 runs (4 atoms): 16 to 93 s each on 16 vCPUs (AMD EPYC, Intel Xeon).", "RPBE bands of a bulk crystal, in VASP (4 atoms): 1,651 s on 32 vCPUs (Intel Xeon).", "PBEsol bands with spin–orbit coupling of a bulk crystal, in VASP (4 atoms): 15,539 s on 32 vCPUs (Intel Xeon).", "PBEsol relaxation of a film, in VASP, 2 runs (28 atoms): 968 to 1,668 s each on 32 vCPUs (AMD EPYC).", "r²SCAN relaxation of a film, in VASP, 2 runs (28 atoms): 2,290 to 3,106 s each on 32 vCPUs (Intel Xeon).", "r²SCAN single point of a film, in VASP, 3 runs (28 atoms): 1,136 to 2,060 s each on 32 vCPUs (AMD EPYC, Intel Xeon).", "r²SCAN bands of a film, in VASP (28 atoms): 9,480 s on 32 vCPUs (Intel Xeon).", "r²SCAN single point of a bulk crystal, in VASP (4 atoms): 228 s on 16 vCPUs (AMD EPYC).", "PBEsol bands of a film, in VASP (28 atoms): 3,717 s on 32 vCPUs (AMD EPYC).", "PBEsol single point of a film, in VASP (28 atoms): 969 s on 32 vCPUs (AMD EPYC).", "PBEsol single point of a bulk crystal, in VASP (4 atoms): 96 s on 16 vCPUs (AMD EPYC).", "RPBE bands of a film, in VASP (28 atoms): 3,213 s on 32 vCPUs (Intel Xeon).", "RPBE single point of a film, in VASP (28 atoms): 1,164 s on 32 vCPUs (AMD EPYC).", "RPBE single point of a bulk crystal, in VASP (4 atoms): 173 s on 16 vCPUs (AMD EPYC)."]}